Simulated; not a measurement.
{"series": "Core levels after adsorption of ethyl compounds, EtX, on bare Cu(100)", "what_changes": "the head group X", "about": "These values are gathered from the members' own records, and the series may have further members that aren't given here. A pair of members is compared in the methods that have both. The methods disagree on it if two put it in opposite orders, each by more than any stated margin, and it's otherwise too close to tell if one is within that margin. Signs are counted likewise. A percentage is null where the mean size is within the margin. Agreement between methods doesn't show that they're right.", "quantities": [{"quantity": "shift of the named atom's line from the free molecule's, in eV", "methods_and_checks": ["Plane-wave PAW DFT in VASP 6.6.1, as the difference of total energies with and without a core hole, corrected on a surface for the hole's periodic images. Each functional takes the same structure, which r²SCAN+rVV10 in our DFT code relaxed, mostly from a learned potential's proposal. Each element's binding energies are tied to one measured line, so the functionals' agreement on their size shows little, and it's their changes between members that test them. The runs have a frozen core, and on our test molecules r²SCAN's 2p shifts of Al, Si, P and S were on average 6 to 7% larger than all-electron PySCF's, by up to 0.6 eV, and some metals' were off by as large a share or more. A small shift whose initial- and final-state parts nearly cancel can be off by a larger one. A member with unlike atoms of an element gives the sort that its note names. Unless the quantity names an element, that atom can be of another element from one member to the next, as the one that binds comes first. Outside metals each face has its own zero, its vacuum level, so a change of binding energy between faces includes that of their potentials, and spectra wouldn't show it as it stands. Members can differ in their site and coverage, and their own records have the known errors."], "members": [{"member": "EtOH", "note": "1s of O in EtOH, bonded to H and C, and to Cu of the surface; counted from free EtOH's O bonded to H and C", "r²SCAN": -1.17, "RPBE": -1.39, "PBEsol": -1.2}, {"member": "EtSH", "note": "2p3/2 of S in EtSH, bonded to H and C, and to 2 Cu of the surface; counted from free EtSH's S bonded to H and C; its sort is unchecked against measurements", "r²SCAN": -0.55, "RPBE": -0.81, "PBEsol": -0.57}], "agreement": {"margin": 0.1, "all methods": {"on_each_member's_sign": {"agree": 2, "disagree": 0}, "on_each_pair's_order": {"agree": 1, "disagree": 0}}, "RPBE against r²SCAN": {"on_each_member's_sign": {"agree": 2, "disagree": 0}, "on_each_pair's_order": {"agree": 1, "disagree": 0}, "mean_difference": -0.24, "mean_absolute_difference_as_percent_of_the_mean_size": 27.9, "mean_absolute_difference_in_changes_between_members_as_percent_of_their_mean_size": 6.5}, "PBEsol against r²SCAN": {"on_each_member's_sign": {"agree": 2, "disagree": 0}, "on_each_pair's_order": {"agree": 1, "disagree": 0}, "mean_difference": -0.025, "mean_absolute_difference_as_percent_of_the_mean_size": 2.9, "mean_absolute_difference_in_changes_between_members_as_percent_of_their_mean_size": 1.6}}}, {"quantity": "C 1s binding energy from the Fermi level, in eV", "methods_and_checks": ["Plane-wave PAW DFT in VASP 6.6.1, as the difference of total energies with and without a core hole, corrected on a surface for the hole's periodic images. Each functional takes the same structure, which r²SCAN+rVV10 in our DFT code relaxed, mostly from a learned potential's proposal. Each element's binding energies are tied to one measured line, so the functionals' agreement on their size shows little, and it's their changes between members that test them. The runs have a frozen core, and on our test molecules r²SCAN's 2p shifts of Al, Si, P and S were on average 6 to 7% larger than all-electron PySCF's, by up to 0.6 eV, and some metals' were off by as large a share or more. A small shift whose initial- and final-state parts nearly cancel can be off by a larger one. A member with unlike atoms of an element gives the sort that its note names. Unless the quantity names an element, that atom can be of another element from one member to the next, as the one that binds comes first. Outside metals each face has its own zero, its vacuum level, so a change of binding energy between faces includes that of their potentials, and spectra wouldn't show it as it stands. Members can differ in their site and coverage, and their own records have the known errors."], "members": [{"member": "EtOH", "note": "1s of C in EtOH, bonded to 2 H, O and C", "r²SCAN": 286.64, "RPBE": 286.58, "PBEsol": 286.48}, {"member": "EtSH", "note": "1s of C in EtSH, bonded to 2 H, C and S; its sort is unchecked against measurements", "r²SCAN": 285.53, "RPBE": 285.47, "PBEsol": 285.47}], "agreement": {"margin": 0.1, "all methods": {"on_each_member's_sign": {"agree": 2, "disagree": 0}, "on_each_pair's_order": {"agree": 1, "disagree": 0}}, "RPBE against r²SCAN": {"on_each_member's_sign": {"agree": 2, "disagree": 0}, "on_each_pair's_order": {"agree": 1, "disagree": 0}, "mean_difference": -0.06, "mean_absolute_difference_as_percent_of_the_mean_size": 0.0, "mean_absolute_difference_in_changes_between_members_as_percent_of_their_mean_size": 0.0}, "PBEsol against r²SCAN": {"on_each_member's_sign": {"agree": 2, "disagree": 0}, "on_each_pair's_order": {"agree": 1, "disagree": 0}, "mean_difference": -0.11, "mean_absolute_difference_as_percent_of_the_mean_size": 0.0, "mean_absolute_difference_in_changes_between_members_as_percent_of_their_mean_size": 9.0}}}, {"quantity": "shift from the substrate's own line, of a surface atom that the species has changed, in eV", "methods_and_checks": ["Plane-wave PAW DFT in VASP 6.6.1, as the difference of total energies with and without a core hole, corrected on a surface for the hole's periodic images. Each functional takes the same structure, which r²SCAN+rVV10 in our DFT code relaxed, mostly from a learned potential's proposal. Each element's binding energies are tied to one measured line, so the functionals' agreement on their size shows little, and it's their changes between members that test them. The runs have a frozen core, and on our test molecules r²SCAN's 2p shifts of Al, Si, P and S were on average 6 to 7% larger than all-electron PySCF's, by up to 0.6 eV, and some metals' were off by as large a share or more. A small shift whose initial- and final-state parts nearly cancel can be off by a larger one. A member with unlike atoms of an element gives the sort that its note names. Unless the quantity names an element, that atom can be of another element from one member to the next, as the one that binds comes first. Outside metals each face has its own zero, its vacuum level, so a change of binding energy between faces includes that of their potentials, and spectra wouldn't show it as it stands. Members can differ in their site and coverage, and their own records have the known errors."], "members": [{"member": "EtOH", "note": "2p3/2 of surface Cu bonded to 8 Cu, and to O of the species", "r²SCAN": -0.47, "RPBE": -0.48, "PBEsol": -0.48}, {"member": "EtSH", "note": "2p3/2 of surface Cu bonded to 8 Cu, and to S of the species; its sort is unchecked against measurements", "r²SCAN": -0.04, "RPBE": -0.05, "PBEsol": -0.05}], "agreement": {"margin": 0.1, "all methods": {"on_each_member's_sign": {"agree": 1, "disagree": 0, "too_close_to_tell": 1}, "on_each_pair's_order": {"agree": 1, "disagree": 0}}, "RPBE against r²SCAN": {"on_each_member's_sign": {"agree": 1, "disagree": 0, "too_close_to_tell": 1}, "on_each_pair's_order": {"agree": 1, "disagree": 0}, "mean_difference": -0.01, "mean_absolute_difference_as_percent_of_the_mean_size": 3.9, "mean_absolute_difference_in_changes_between_members_as_percent_of_their_mean_size": 0.0}, "PBEsol against r²SCAN": {"on_each_member's_sign": {"agree": 1, "disagree": 0, "too_close_to_tell": 1}, "on_each_pair's_order": {"agree": 1, "disagree": 0}, "mean_difference": -0.01, "mean_absolute_difference_as_percent_of_the_mean_size": 3.9, "mean_absolute_difference_in_changes_between_members_as_percent_of_their_mean_size": 0.0}}}]}